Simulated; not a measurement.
{"formula": "Sc4In2O9", "space_group": "P-3c1", "property": "lattice thermal conductivity", "of": {"temperature_K": 600}, "method": {"name": "the phonons' Boltzmann equation with three-phonon, four-phonon and isotope scattering, and wave-like tunnelling between branches, on forces from r²SCAN", "program": "The DFT code, phono3py 4.13 and FourPhonon 1.3, with our own scripts for the force constants", "known_error": "In our test of r²SCAN near 300 K on 44 crystals that are bonded in three dimensions, it lay typically 13% above single crystals' measured values and 50% above polycrystals', and one in ten was off by a factor of 2."}, "notes": ["The crystal is taken as perfectly ordered, and any mixing of its elements on one kind of site, as in a solid solution, would usually lower the conductivity, and greatly if their masses differ widely.", "The conductivity is a mean over directions, for the perfect lattice as it is at 0 K, whether or not that survives to this temperature.", "The force constants were fitted to the forces in 48 randomly displaced supercells, with Born charges found by perturbation theory with r²SCAN.", "The strongest bonds set the cubic forces' share, which says little of a loosely held atom.", "The carriers' medians are weighted by the heat that each mode carries, and that of the free path needn't be the product of the other two. These medians follow whichever modes still carry the heat, so more scattering can raise them.", "Branches are counted from the lowest at each wavevector.", "The phonons' mesh has 147 wavevectors, and a listed mode's share of the heat is that of all its equivalent wavevectors together. The modes nearest Γ also stand for the longer waves that the mesh misses, so their shares, and those of the lowest frequencies, depend on the mesh.", "Tunnelling between branches is in the conductivity, and is left out of the shares of the heat and of the medians.", "The grains' walls are taken to scatter every phonon. The values by axis within one grain have the bulk crystal's tunnelling.", "An element's sites are numbered in the order in which the structure lists them.", "Wavevectors q are in the reciprocal axes of the conventional cell.", "The remaining notes are on the crystal's structure and ground state.", "The gap in r²SCAN is typically 20 to 30% too narrow, by our tests."], "structure": {"cell": {"a": 5.382, "c": 14.412}, "sites": [["Sc", "4d", "1/3", "2/3", 0.022], ["Sc", "4d", "1/3", "2/3", 0.3116], ["In", "4c", 0, 0, 0.1426], ["O", "6f", 0.3069, 0, 0.25], ["O", "12g", 0.0339, 0.3764, 0.9177]], "relaxed_in": "r²SCAN", "starting_structure": "a calculated one from the Alexandria database"}, "values": {"conductivity_W_per_m_K": 4.7, "conductivity_by_axis_W_per_m_K": {"a": 4.6, "b": 4.6, "c": 4.7}, "isotopically_pure_conductivity_W_per_m_K": 4.7, "conductivity_in_100_nm_grains_W_per_m_K": 3.4, "conductivity_by_axis_within_one_100_nm_grain_W_per_m_K": {"a": 3.4, "b": 3.4, "c": 3.3}, "frequency_below_which_heat_is_carried_in_100_nm_grains_cm-1": {"50%": 78, "90%": 221}, "percent_of_heat_by_the_lowest_three_branches_in_100_nm_grains": 56, "lattice_thermal_diffusivity_mm2_per_s": 1.5, "isochoric_heat_capacity_MJ_per_m3_K": 3.21, "heat_carriers": {"median_free_path_nm": 37, "median_speed_km_per_s": 3.6, "median_lifetime_ps": 8.8, "percent_of_heat_capacity_that_carries_half_the_heat": 0.39}, "frequency_below_which_heat_is_carried_cm-1": {"50%": 73, "90%": 167}, "percent_of_heat_by_frequency_cm-1": {"0 to 50": 21, "50 to 100": 61, "100 to 150": 7, "150 to 200": 3, "200 to 250": 3, "250 to 300": 1, "over 300": 4}, "percent_of_heat_by_branch": {"1": 22, "2": 23, "3": 22, "4": 8, "5": 9, "6": 2, "7 to 90": 15}, "modes_that_carry_the_most_heat": [{"branch": 3, "at": "q = (1/7, 0, 0)", "equivalent_wavevectors": 6, "frequency_cm-1": 79, "speed_km_per_s": 7.3, "lifetime_ps": 8.9, "percent_of_heat": 11.1}, {"branch": 1, "at": "q = (1/7, 0, 0)", "equivalent_wavevectors": 6, "frequency_cm-1": 39, "speed_km_per_s": 3.8, "lifetime_ps": 21, "percent_of_heat": 7.1}, {"branch": 1, "at": "q = (0, 1/7, 1/3)", "equivalent_wavevectors": 6, "frequency_cm-1": 50, "speed_km_per_s": 3.7, "lifetime_ps": 26, "percent_of_heat": 6.8}, {"branch": 3, "at": "q = (0, 0, 1/3)", "equivalent_wavevectors": 2, "frequency_cm-1": 53, "speed_km_per_s": 6.6, "lifetime_ps": 23, "percent_of_heat": 6.5}, {"branch": 2, "at": "q = (0, 1/7, 1/3)", "equivalent_wavevectors": 6, "frequency_cm-1": 52, "speed_km_per_s": 3.9, "lifetime_ps": 19, "percent_of_heat": 5.6}, {"branch": 5, "at": "q = (1/7, 0, 1/3)", "equivalent_wavevectors": 6, "frequency_cm-1": 94, "speed_km_per_s": 6.4, "lifetime_ps": 5.2, "percent_of_heat": 4.2}, {"branch": 2, "at": "q = (1/7, 0, 1/3)", "equivalent_wavevectors": 6, "frequency_cm-1": 49, "speed_km_per_s": 3.6, "lifetime_ps": 17, "percent_of_heat": 4.1}, {"branch": 2, "at": "q = (1/7, 0, 0)", "equivalent_wavevectors": 6, "frequency_cm-1": 40, "speed_km_per_s": 3.8, "lifetime_ps": 12, "percent_of_heat": 3.8}], "heat_capacity_weighted_anharmonic_linewidth_percent_of_frequency": 3.8, "cubic_forces_at_classical_thermal_displacements_percent_of_harmonic": 22, "four_phonon_percent_of_heat_carrying_phonons_scattering": 7, "tunnelling_percent_of_conductivity": 17}, "ground_state": {"method": "r²SCAN", "program": "dft", "energy_above_hull_meV_per_atom": 45, "magnetic_order": "none"}, "notes_on_the_results": {"notes": ["The conductivity would be 7% higher without four-phonon scattering, and unchanged in the relaxation-time approximation.", "Our own correction for the longest sound waves, which phono3py's mesh samples poorly, gives 18% of the conductivity.", "Tunnelling isn't calculated again for the mean values without four-phonon scattering, with one isotope of each element and in grains, but is held at 0.78 W/(m K).", "By the fitted force constants, the lowest optical mode at Γ is 88 cm⁻¹, moving the atoms mostly perpendicular to c, with 48% of its kinetic energy on In, 30% on Sc (28% on Sc1) and 22% on O (22% on O2); and the lowest mode of the waves that double the cell, at A, is 45 cm⁻¹, moving the atoms mostly perpendicular to c, with 43% of its kinetic energy on In, 32% on Sc (16% on Sc1 and 16% on Sc2) and 25% on O (17% on O2).", "A separate calculation of its harmonic spectrum, by frozen waves, found no imaginary mode at its own wavevectors."]}, "run_times": {"this_property": ["Drawing of randomly displaced supercells: 3 s on 4 vCPUs (AMD EPYC).", "r²SCAN single point, 52 runs: from 10 s (90 atoms, 3 k-points) to 99 s (150 atoms, 2×2×2 k-mesh) on 16 vCPUs (AMD EPYC), summing to 20 min.", "r²SCAN DFPT permittivity and Born charges with their ground state (30 atoms, 36 k-points, further k-points of its own for the field's response): 4 s on one H100 GPU.", "phono3py and FourPhonon, phonon Boltzmann transport with three-phonon scattering and randomly sampled four-phonon processes, after a fit of force constants to given forces (30 atoms, 147 three-phonon q-points): 4.0 min on 16 vCPUs (AMD EPYC).", "Together these used 6.4 vCPU-hours and 4 s of an H100."]}}